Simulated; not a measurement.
{"formula": "NiSe2", "space_group": "Pa-3", "property": "effective masses", "method": {"name": "r²SCAN without spin–orbit coupling or phonons, as the bare bands' conductivity masses, averaged over each edge's carriers at 300 K", "program": "The DFT code and BoltzTraP2 26.3.1", "known_error": "We have no test on magnets, whose masses depend strongly on the functional."}, "notes": ["The distance to the next band is the least at one k-point, among the states within 0.1 eV of the edge.", "The masses are averaged over magnetic domains.", "The moments are held in their order, which a real crystal may have lost at 300 K. Another order, even of nearly the same energy, can halve or double a heavy mass.", "The remaining notes are on the crystal's structure and ground state.", "r²SCAN's large moments can open a gap in a chalcogenide or pnictide of Fe, Co or Ni that is really a metal, as FeSe is, though a real gap may also be over twice as wide.", "r²SCAN can choose the wrong magnetic order, or give one to a crystal that really has none."], "caution": "Some of these results are doubtful; see the notes after them.", "structure": {"cell": {"a": 6.034}, "sites": [["Ni", "4a", 0, 0, 0], ["Se", "8c", 0.3861, 0.3861, 0.3861]], "relaxed_in": "r²SCAN", "starting_structure": "a measured one from the Crystallography Open Database"}, "values": {"electron_mass_mₑ": 1.8, "electron_density_of_states_mass_mₑ": 5.2, "effective_density_of_conduction_states_at_300_K_per_cm3": 3e+20, "distance_to_the_next_conduction_band_of_its_spin_eV": 0.0, "hole_mass_mₑ": 1.4, "hole_density_of_states_mass_mₑ": 2.1, "effective_density_of_valence_states_at_300_K_per_cm3": 7.9e+19, "distance_to_the_next_valence_band_of_its_spin_eV": 0.0}, "ground_state": {"method": "r²SCAN", "program": "dft", "energy_above_hull_meV_per_atom": 0, "magnetic_order": "antiferromagnetic"}, "notes_on_the_results": {"notes": ["HSE06 puts a band edge in another valley, so the masses may differ from these.", "The gap of these bands, 0.40 eV, is well under HSE06's, 1.60, but HSE06 can overstate the gaps of such compounds, so either may be the nearer.", "The real crystal may be a metal, without these band edges.", "The magnetic cell is twice as large as the crystal's primitive cell. That folds the bands, so the next band can be the same one, brought from another wavevector.", "The remaining notes are on the crystal's structure and ground state.", "In its magnetic order, a distortion strains the crystal by up to 0.2% and shifts atoms by up to 0.02 Å, which is averaged out in the structure that is given."]}, "run_times": {"this_property": ["r²SCAN single point with band energies, 7 runs (24 atoms, 216 k-points, spin-polarised): from 98 s (bands at 2 k-points) to 7.4 min (bands at 320 k-points) on 16 vCPUs (AMD EPYC), summing to 34 min.", "BoltzTraP2, band interpolation and Boltzmann transport (24 atoms, 18 bands, 703 irreducible k-points): 15 s on 4 vCPUs (AMD EPYC).", "Together these used 9.1 vCPU-hours."]}}